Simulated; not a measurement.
{"formula": "CuNiV4O12", "space_group": "C2", "property": "surface energy and band edges", "of": {"face": "(1 1 -1)", "terminations": ["O, with V at 0.39 Å, O at 0.67 Å and 2 O at 1.20 Å beneath it as cut", "O, with V at 0.42 Å, O at 0.68 Å and O at 1.20 Å beneath it as cut"]}, "method": {"name": "r²SCAN+U (U = 2.4 eV on Ni and 1 eV on V) on a slab", "program": "dft"}, "notes": ["The cut breaks 4.0 V–O (1.75 to 1.78 Å), 2.0 Cu–O (1.99 Å) and 2.0 Ni–O (2.02 Å) bonds per nm², for the two new faces together.", "The slab's two sides differ, so its energy and stress are their means, and any pair of numbers is in the order of the terminations.", "With a U, the d or f electrons at a face may have several states, and no other was sought.", "The slab is bare and stoichiometric. A learned potential (PET-OMat) chose its cut.", "The remaining notes are on the crystal's structure and ground state.", "r²SCAN binds monovalent Cu in oxides too weakly against divalent Cu and the metal, by about 0.1 eV for each Cu atom in our test against measurement. So it makes Cu₂O unstable against CuO and Cu, though the real one is stable.", "r²SCAN+U can choose the wrong magnetic order, or give one to a crystal that really has none."], "caution": "Some of these results are doubtful; see the notes after them.", "structure": {"cell": {"a": 9.76, "b": 8.753, "c": 5.822, "beta": 109.39}, "sites": [["Cu", "2a", 0, -0.0021, 0], ["Ni", "2b", 0, 0.8363, 0.5], ["V", "4c", 0.1996, 0.5063, 0.4835], ["V", "4c", 0.205, 0.3229, 0.9915], ["O", "4c", 0.1103, 0.8376, 0.8924], ["O", "4c", 0.1203, 0.003, 0.4215], ["O", "4c", 0.1353, 0.4249, 0.1873], ["O", "4c", 0.1418, 0.4008, 0.6975], ["O", "4c", 0.1438, 0.6842, 0.4718], ["O", "4c", 0.1474, 0.1444, 0.9829]], "relaxed_in": "r²SCAN+U (U = 2.4 eV on Ni and 1 eV on V)", "starting_structure": "a calculated one from the Materials Project", "slab": {"atoms": 90, "thickness_A": 23.6, "surface_cell": {"a": 6.55, "b": 7.62, "gamma": 95.5}}}, "values": {"mean_surface_energy_J_per_m2": null, "ionisation_energy_eV": null, "electron_affinity_eV": null}, "ground_state": {"method": "r²SCAN+U", "program": "dft", "energy_above_hull_meV_per_atom": 10, "magnetic_order": "ferromagnetic", "kind_of_order_is_decided_in_this_method": false}, "notes_on_the_results": {"notes": ["Those differ slightly, which adds to the error of any difference between the runs, and can by itself fail a check.", "As cut, the slab has an electric field inside, from a polar cut or from charge that passes between its sides, and it wasn't relaxed. Another termination of this face needn't have one. Such a field tilts a slab's levels, and makes its energy depend on its thickness. So its figures are unreliable, and none is given as a value.", "The remaining notes are on the crystal's structure and ground state.", "The magnetic order is undecided, since the lowest states are too close to rank with confidence.", "The crystal has moments on Cu, which has no U, and in our tests on such compounds the gap in r²SCAN+U was typically a third of HSE06's."], "on_the_method": {"known_error": "None applies, since it gives no value."}}, "run_times": {"this_property": ["The learned potential PET-OMat, first guess at the structure, which DFT may not use (18 atoms): 9 s on 4 vCPUs (AMD EPYC).", "The learned potential PET-OMat, screening and relaxations of candidate slabs, 6 runs: from 95 s (at most 96 atoms, 1 face) to 6.6 min (at most 96 atoms, 12 faces) on 16 vCPUs, summing to 17 min.", "r²SCAN+U single point, 22 runs (spin-polarised): from 19 s (18 atoms, 72 k-points) to 9.3 min (90 atoms, 60 k-points, cell with vacuum) on 16 vCPUs (AMD EPYC), summing to 49 min.", "r²SCAN+U single point (18 atoms, 4×4×4 k-mesh, spin-polarised): 23 s on 4 vCPUs (AMD EPYC).", "r²SCAN+U single point (108 atoms, 40 k-points, spin-polarised, cell with vacuum): 12 min on 32 vCPUs (Intel Xeon).", "r²SCAN+U relaxation in a fixed cell, 5 runs (spin-polarised, cell with vacuum): from 62 s (54 atoms, 6 k-points, 5 steps) to 7.0 min (108 atoms, 8 k-points, 7 steps) on 16 vCPUs (AMD EPYC), summing to 17 min.", "r²SCAN+U single point with band energies, 3 runs (bands at 22 k-points, spin-polarised, cell with vacuum): from 3.5 min (90 atoms, 15 k-points) to 9.4 min (108 atoms, 10 k-points) on 16 vCPUs (AMD EPYC), summing to 19 min.", "r²SCAN+U single point with band energies (18 atoms, 36 k-points, bands at 1 k-point, spin-polarised): 19 s on 4 vCPUs (AMD EPYC).", "HSE06 single point with band energies (18 atoms, 36 k-points, bands at 1 k-point, spin-polarised): 40 s on 16 vCPUs (AMD EPYC).", "HSE06 single point, 2 runs (54 atoms, 6 k-points, spin-polarised, cell with vacuum): 3.5 to 5.9 min each on 16 vCPUs (AMD EPYC).", "r²SCAN+U relaxation in a fixed cell (72 atoms, 6 k-points, spin-polarised, cell with vacuum, 10 steps): 33 min on 16 vCPUs (AMD EPYC).", "Together these used 45 vCPU-hours.", "These runs were for 6 cuts of its faces together."]}}